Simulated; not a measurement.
{"formula": "K2TlF5", "space_group": "Pnma", "property": "electric field gradients and quadrupole couplings", "method": {"name": "r²SCAN", "program": "dft", "known_error": "In our tests on 74 crystals, 83 quadrupole couplings of various elements lay typically 10% from the measured ones, and within 25% four times in five, though small ones can be far off."}, "notes": ["The gradients are for atoms at rest. Vzz is the tensor's principal value of largest size. A coupling is the size of eQVzz/h, for the isotope's tabulated quadrupole moment Q (Stone, IAEA, INDC(NDS)-0833, 2021). A site's number counts its element's sites in the structure's order.", "Spin–orbit coupling is left out, which can move the gradients at and beside Tl. In our tests it moved some heavy elements' by next to nothing, and Bi's in Bi₂Se₃ by over half.", "We haven't compared a gradient at Tl with measurement, so the known error doesn't cover it.", "The remaining notes are on the crystal's structure and ground state.", "The gap of a halide in r²SCAN is typically 25 to 35% too narrow, by our tests."], "caution": "Some of these results are doubtful; see the notes after them.", "structure": {"cell": {"a": 10.594, "b": 7.273, "c": 6.536}, "sites": [["K", "8d", 0.1696, 0.0047, 0.0463], ["Tl", "4c", 0.0028, 0.25, 0.5648], ["F", "4c", 0.0117, 0.25, 0.8987], ["F", "4c", 0.1698, 0.25, 0.3788], ["F", "4c", 0.305, 0.25, 0.843], ["F", "8d", 0.0747, 0.5389, 0.6581]], "relaxed_in": "r²SCAN", "starting_structure": "a calculated one from the Alexandria database"}, "values": {"sites": {"K": {"Vzz_1e21_V_per_m2": 1.41, "asymmetry": 0.8, "Vzz_axis": "at 78° to its shortest bond (to F)", "isotope": "39K", "quadrupole_coupling_size_MHz": 2.06, "highest_NQR_line_MHz": 1.13}, "Tl": {"Vzz_1e21_V_per_m2": -13.2, "asymmetry": 0.39}, "F1": {"Vzz_1e21_V_per_m2": 10.2, "asymmetry": 0.03}, "F2": {"Vzz_1e21_V_per_m2": 11.1, "asymmetry": 0.01}, "F3": {"Vzz_1e21_V_per_m2": 9.73, "asymmetry": 0.16}, "F4": {"Vzz_1e21_V_per_m2": 6.39, "asymmetry": 0.96}}}, "ground_state": {"method": "r²SCAN", "program": "dft", "energy_above_hull_meV_per_atom": 0, "magnetic_order": "none"}, "notes_on_the_results": {"notes": ["Where the asymmetry is near 1, Vzz's sign and axis say little."]}, "run_times": {"this_property": ["r²SCAN single point with electric field gradients (32 atoms, 90 k-points): 12 s on 16 vCPUs (Intel Xeon)."]}}